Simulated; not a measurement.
{"series": "Responses to fields and strains: Hf0.5Zr0.5O2 with 4 X on cation sites and 2 anion vacancies, in a cell of 32 formula units, as a (001) film at -2% strain", "what_changes": "the element X", "about": "These values are gathered from the members' own records, and the series may have further members that aren't given here. A pair of members is compared in the methods that have both. The methods disagree on it if two put it in opposite orders, each by more than any stated margin, and it's otherwise too close to tell if one is within that margin. Signs are counted likewise. A percentage is null where the mean size is within the margin. Agreement between methods doesn't show that they're right.", "quantities": [{"quantity": "the polar phase's static permittivity normal to the film", "methods_and_checks": ["DFT, for one domain at 0 K, from structures that the learned potential PET-MAD proposed. Each functional has its own relaxations. Against measurements, the static permittivity of stress-free cells in r²SCAN+rVV10 had errors of −31 to +145% (8 values) in HfO2 and its alloys and −11 to +27% (6 values) in ZrO2 and its alloys."], "members": [{"member": "Al", "note": "No value in r²SCAN+rVV10. It relaxed to a structure nearer to the tetragonal phase."}, {"member": "Y", "r²SCAN+rVV10": 27.7, "r²SCAN": 27.5, "PBEsol": 29.5}, {"member": "La", "note": "No value in r²SCAN+rVV10. It distorted past our own limits for counting it as that phase, or changed its variant."}, {"member": "Gd", "r²SCAN+rVV10": 26.3, "r²SCAN": 26.7, "PBEsol": 27.9, "LDA": 31.0}, {"member": "Ga", "r²SCAN+rVV10": 27.2, "r²SCAN": 27.6, "PBEsol": 29.6, "LDA": 32.4}, {"member": "Sc", "note": "In every method the polar cell lies 25 to 36% of the way from the pure phase to the tetragonal phase, so its piezoelectric constants can be far from an undistorted one's.", "r²SCAN+rVV10": 37.7, "r²SCAN": 38.8, "PBEsol": 39.4, "LDA": 40.6}], "agreement": {"margin": 0.4, "all methods": {"on_each_member's_sign": {"agree": 4, "disagree": 0}, "on_each_pair's_order": {"agree": 5, "disagree": 0, "too_close_to_tell": 1}}, "r²SCAN against r²SCAN+rVV10": {"on_each_member's_sign": {"agree": 4, "disagree": 0}, "on_each_pair's_order": {"agree": 5, "disagree": 0, "too_close_to_tell": 1}, "mean_difference": 0.425, "mean_absolute_difference_as_percent_of_the_mean_size": 1.8, "mean_absolute_difference_in_changes_between_members_as_percent_of_their_mean_size": 11.2}, "PBEsol against r²SCAN+rVV10": {"on_each_member's_sign": {"agree": 4, "disagree": 0}, "on_each_pair's_order": {"agree": 5, "disagree": 0, "too_close_to_tell": 1}, "mean_difference": 1.87, "mean_absolute_difference_as_percent_of_the_mean_size": 6.3, "mean_absolute_difference_in_changes_between_members_as_percent_of_their_mean_size": 7.2}, "LDA against r²SCAN+rVV10": {"on_each_member's_sign": {"agree": 3, "disagree": 0}, "on_each_pair's_order": {"agree": 3, "disagree": 0}, "mean_difference": 4.27, "mean_absolute_difference_as_percent_of_the_mean_size": 14.0, "mean_absolute_difference_in_changes_between_members_as_percent_of_their_mean_size": 20.2}}}, {"quantity": "the polar phase's e33, in C/m²", "methods_and_checks": ["DFT, for one domain at 0 K, from structures that the learned potential PET-MAD proposed. Each functional has its own relaxations. Signs are for an axis along the polarisation, as counted from the fluorite structure. This quantity wasn't checked against measurements in HfO2 or ZrO2."], "members": [{"member": "Al", "note": "No value in r²SCAN+rVV10. It relaxed to a structure nearer to the tetragonal phase."}, {"member": "Y", "r²SCAN": -0.08, "PBEsol": -0.14}, {"member": "La", "note": "No value in r²SCAN+rVV10. It distorted past our own limits for counting it as that phase, or changed its variant."}, {"member": "Gd", "PBEsol": -0.36, "LDA": -0.47}, {"member": "Ga", "r²SCAN": -0.9, "PBEsol": -1.09, "LDA": -1.42}, {"member": "Sc", "note": "In every method the polar cell lies 25 to 36% of the way from the pure phase to the tetragonal phase, so its piezoelectric constants can be far from an undistorted one's.", "r²SCAN": 1.27, "PBEsol": 0.86, "LDA": 0.76}]}, {"quantity": "the polar phase's d33 with its plane clamped, in pm/V", "methods_and_checks": ["DFT, for one domain at 0 K, from structures that the learned potential PET-MAD proposed. Each functional has its own relaxations. Signs are for an axis along the polarisation, as counted from the fluorite structure. This quantity wasn't checked against measurements in HfO2 or ZrO2."], "members": [{"member": "Al", "note": "No value in r²SCAN+rVV10. It relaxed to a structure nearer to the tetragonal phase."}, {"member": "Y", "r²SCAN": -0.13, "PBEsol": -0.3}, {"member": "La", "note": "No value in r²SCAN+rVV10. It distorted past our own limits for counting it as that phase, or changed its variant."}, {"member": "Gd", "r²SCAN": -0.58, "PBEsol": -0.89, "LDA": -1.02}, {"member": "Ga", "r²SCAN": -2.27, "PBEsol": -3.01, "LDA": -4.05}, {"member": "Sc", "note": "In every method the polar cell lies 25 to 36% of the way from the pure phase to the tetragonal phase, so its piezoelectric constants can be far from an undistorted one's.", "r²SCAN": 2.93, "PBEsol": 2.3, "LDA": 1.74}]}, {"quantity": "the tetragonal phase's static permittivity normal to the film, with its fourfold axis along the film's normal", "methods_and_checks": ["DFT, for one domain at 0 K, from structures that the learned potential PET-MAD proposed. Each functional has its own relaxations. Against measurements, the static permittivity of stress-free cells in r²SCAN+rVV10 had errors of −31 to +145% (8 values) in HfO2 and its alloys and −11 to +27% (6 values) in ZrO2 and its alloys."], "members": [{"member": "Al", "note": "In every method the tetragonal cell has distorted with the cell's own period, and only 43% of the Hf and Zr that could have eight bonds keep them. That can halve its permittivity.", "r²SCAN+rVV10": 21.3, "PBEsol": 22.5}, {"member": "Y", "note": "In r²SCAN and PBEsol the tetragonal cell has distorted with the cell's own period, and only 62 to 76% of the Hf and Zr that could have eight bonds keep them. That can halve its permittivity.", "r²SCAN+rVV10": 23.2, "r²SCAN": 23.3, "PBEsol": 25.1, "LDA": 24.3}, {"member": "La", "note": "In every method the tetragonal cell has distorted with the cell's own period, and only 43 to 52% of the Hf and Zr that could have eight bonds keep them. That can halve its permittivity.", "r²SCAN+rVV10": 29.0, "r²SCAN": 29.6, "PBEsol": 31.0, "LDA": 29.0}, {"member": "Gd", "note": "In r²SCAN+rVV10 it's nearer to the cubic phase than to the tetragonal one. In every method the tetragonal cell has distorted with the cell's own period, and only 48 to 62% of the Hf and Zr that could have eight bonds keep them. That can halve its permittivity.", "r²SCAN+rVV10": 23.4, "r²SCAN": 23.8, "PBEsol": 24.9, "LDA": 24.7}, {"member": "Sc", "note": "In r²SCAN the tetragonal cell has distorted with the cell's own period, and only 67% of the Hf and Zr that could have eight bonds keep them. That can halve its permittivity. The other methods are in a less distorted form.", "r²SCAN+rVV10": 19.7, "r²SCAN": 21.0, "PBEsol": 21.1, "LDA": 21.4}], "agreement": {"margin": 0.3, "all methods": {"on_each_member's_sign": {"agree": 5, "disagree": 0}, "on_each_pair's_order": {"agree": 9, "disagree": 0, "too_close_to_tell": 1}}, "PBEsol against r²SCAN+rVV10": {"on_each_member's_sign": {"agree": 5, "disagree": 0}, "on_each_pair's_order": {"agree": 9, "disagree": 0, "too_close_to_tell": 1}, "mean_difference": 1.6, "mean_absolute_difference_as_percent_of_the_mean_size": 6.9, "mean_absolute_difference_in_changes_between_members_as_percent_of_their_mean_size": 10.1}, "r²SCAN against r²SCAN+rVV10": {"on_each_member's_sign": {"agree": 4, "disagree": 0}, "on_each_pair's_order": {"agree": 5, "disagree": 0, "too_close_to_tell": 1}, "mean_difference": 0.6, "mean_absolute_difference_as_percent_of_the_mean_size": 2.5, "mean_absolute_difference_in_changes_between_members_as_percent_of_their_mean_size": 13.5}, "LDA against r²SCAN+rVV10": {"on_each_member's_sign": {"agree": 4, "disagree": 0}, "on_each_pair's_order": {"agree": 5, "disagree": 0, "too_close_to_tell": 1}, "mean_difference": 1.03, "mean_absolute_difference_as_percent_of_the_mean_size": 4.3, "mean_absolute_difference_in_changes_between_members_as_percent_of_their_mean_size": 18.9}}}, {"quantity": "the monoclinic phase's static permittivity normal to the film, with its long axis (when stress-free) along the film's normal and its twofold axis in the film's plane", "methods_and_checks": ["DFT, for one domain at 0 K, from structures that the learned potential PET-MAD proposed. Each functional has its own relaxations. Against measurements, the static permittivity of stress-free cells in r²SCAN+rVV10 had errors of −31 to +145% (8 values) in HfO2 and its alloys and −11 to +27% (6 values) in ZrO2 and its alloys."], "members": [{"member": "Al", "r²SCAN+rVV10": 15.4, "PBEsol": 15.9}, {"member": "Y", "r²SCAN+rVV10": 15.5, "r²SCAN": 15.8, "PBEsol": 16.2, "LDA": 15.4}, {"member": "La", "r²SCAN+rVV10": 17.6, "r²SCAN": 17.6, "PBEsol": 17.9, "LDA": 17.9}, {"member": "Gd", "r²SCAN+rVV10": 15.7, "r²SCAN": 16.0, "PBEsol": 16.3, "LDA": 15.5}, {"member": "Ga", "r²SCAN+rVV10": 15.5, "r²SCAN": 15.8, "PBEsol": 16.2, "LDA": 15.4}, {"member": "Sc", "r²SCAN+rVV10": 15.3, "r²SCAN": 15.6, "PBEsol": 15.9, "LDA": 15.1}], "agreement": {"margin": 0.2, "all methods": {"on_each_member's_sign": {"agree": 6, "disagree": 0}, "on_each_pair's_order": {"agree": 7, "disagree": 0, "too_close_to_tell": 8}}, "PBEsol against r²SCAN+rVV10": {"on_each_member's_sign": {"agree": 6, "disagree": 0}, "on_each_pair's_order": {"agree": 7, "disagree": 0, "too_close_to_tell": 8}, "mean_difference": 0.567, "mean_absolute_difference_as_percent_of_the_mean_size": 3.6, "mean_absolute_difference_in_changes_between_members_as_percent_of_their_mean_size": 21.0}, "r²SCAN against r²SCAN+rVV10": {"on_each_member's_sign": {"agree": 5, "disagree": 0}, "on_each_pair's_order": {"agree": 5, "disagree": 0, "too_close_to_tell": 5}, "mean_difference": 0.24, "mean_absolute_difference_as_percent_of_the_mean_size": 1.5, "mean_absolute_difference_in_changes_between_members_as_percent_of_their_mean_size": 12.5}, "LDA against r²SCAN+rVV10": {"on_each_member's_sign": {"agree": 5, "disagree": 0}, "on_each_pair's_order": {"agree": 5, "disagree": 0, "too_close_to_tell": 5}, "mean_difference": -0.06, "mean_absolute_difference_as_percent_of_the_mean_size": 1.1, "mean_absolute_difference_in_changes_between_members_as_percent_of_their_mean_size": 22.9}}}]}